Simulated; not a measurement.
{"formula": "La3CuAl", "space_group": "C2/m", "property": "electric field gradients and quadrupole couplings", "method": {"name": "r²SCAN", "program": "dft", "known_error": "In our tests on 74 crystals, 83 quadrupole couplings of various elements lay typically 10% from the measured ones, and within 25% four times in five, though small ones can be far off."}, "notes": ["The gradients are for atoms at rest. Vzz is the tensor's principal value of largest size. A coupling is the size of eQVzz/h, for the isotope's tabulated quadrupole moment Q (Stone, IAEA, INDC(NDS)-0833, 2021). A site's number counts its element's sites in the structure's order.", "At La1, La2, La3 and Al, a coarser mesh of k-points may change the gradient by up to a quarter, or by 0.04 × 10²¹ V/m² where it is small."], "caution": "Some of these results are doubtful; see the notes after them.", "values": {"sites": {"La1": {"Vzz_1e21_V_per_m2": 7.33, "asymmetry": 0.89, "isotope": "139La", "quadrupole_coupling_size_MHz": 36.5, "highest_NQR_line_MHz": 7.16}, "La2": {"Vzz_1e21_V_per_m2": 7.66, "asymmetry": 0.92, "isotope": "139La", "quadrupole_coupling_size_MHz": 38.2, "highest_NQR_line_MHz": 7.43}, "La3": {"Vzz_1e21_V_per_m2": -3.08, "asymmetry": 0.58, "isotope": "139La", "quadrupole_coupling_size_MHz": 15.3, "highest_NQR_line_MHz": 3.17}, "Cu": {"Vzz_1e21_V_per_m2": -5.12, "asymmetry": 0.06, "Vzz_axis": "towards a neighbouring Cu", "isotope": "63Cu", "quadrupole_coupling_size_MHz": 27.2, "highest_NQR_line_MHz": 13.6}, "Al": {"Vzz_1e21_V_per_m2": 1.18, "asymmetry": 0.46, "isotope": "27Al", "quadrupole_coupling_size_MHz": 4.18, "highest_NQR_line_MHz": 1.21}}}, "structure": {"cell": {"a": 11.842, "b": 5.013, "c": 9.7, "beta": 102}, "sites": [["La", "4i", 0.0409, 0, 0.3274], ["La", "4i", 0.2688, 0, 0.6927], ["La", "4i", 0.3736, 0, 0.0794], ["Cu", "4i", 0.1038, 0, 0.058], ["Al", "4i", 0.3934, 0, 0.4208]], "relaxed_in": "r²SCAN", "starting_structure": "a calculated one from the Alexandria database"}, "ground_state": {"method": "r²SCAN", "program": "dft", "energy_above_hull_meV_per_atom": 34, "magnetic_order": "none"}, "notes_on_the_results": {"notes": ["By Löwdin's projections, Cu's d orbitals hold 9.68 electrons, and dxy + dx²−y² − (dxz + dyz)/2 − dz² is −0.02, with z along the axis of Vzz. These counts move charge from anions to cations, so they compare only between sites with like neighbours, and to about 0.03 electron. A positive imbalance makes Vzz more positive, but uneven p orbitals, which aren't counted, often outweigh it.", "Where the asymmetry is near 1, Vzz's sign and axis say little."]}, "run_times": {"this_property": ["r²SCAN single point with electric field gradients, 2 runs (10 atoms): 27 s (768 k-points) and 43 s (1,512 k-points) on 16 vCPUs (AMD EPYC).", "r²SCAN single point (10 atoms, 300 k-points): 21 s on 16 vCPUs (AMD EPYC).", "Together these used 24 vCPU-minutes."]}}